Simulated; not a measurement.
{"formula": "LiTaO3", "space_group": "Pnma", "property": "Seebeck coefficient against doping and temperature", "of": {"carriers": "electrons"}, "method": {"name": "Boltzmann equation at a constant relaxation time, on HSE06's bands with spin–orbit coupling, as our own script fitted them to its levels and r²SCAN's", "program": "The DFT code and BoltzTraP2 26.3.1", "known_error": "In our only tests with gaps over 1 eV in r²SCAN, on three oxides and TiCoSb, whose gaps reach 2.2 eV, it fell short of all 14 measured coefficients, typically by a third. Our checks add no k-points between the lines that a note describes, so a value can occasionally be off by several times what they show, above all where many bands cross near an edge, as in a supercell."}, "notes": ["Each mass is that of one parabolic band with as many electrons and the same conductivity or Seebeck coefficient.", "The values without an axis are for grains of all orientations side by side.", "While one sign of carrier conducts, the coefficient depends on how the relaxation time changes with energy, and not on its length. The second set of values has scattering in proportion to the density of states, which in doped crystals missed measurements by more, nearly always falling short, and sometimes had the wrong sign.", "The highest power factor is sought among the dopings of 10¹⁷ to 10²¹ per cm³ that give the coefficient the carriers' own sign, and leave the Fermi level within 0.5 eV of the gap.", "Doping only moves the Fermi level in the static crystal's bands, which is crude at 10²¹ per cm³. Phonon drag and polarons are left out, and whether the crystal can be so doped or so heated isn't calculated.", "The remaining notes are on the crystal's structure and ground state.", "In a wide-gap oxide of Ti, V, Nb, Ta, Mo or W, the gap in r²SCAN is typically 0 to 15% below the measured edge of absorption, by our tests."], "values": {"net_doping_per_cm3": [1e+18, 1e+19, 1e+20, 1e+21], "seebeck_coefficient_microvolt_per_K": {"300 K": [-501, -305, -129, -34], "600 K": [-592, -394, -205, -66], "900 K": [-646, -448, -255, -96]}, "seebeck_coefficient_with_scattering_by_density_of_states_microvolt_per_K": {"300 K": [-456, -261, -93, -15], "600 K": [-543, -346, -159, -30], "900 K": [-592, -395, -203, -47]}, "seebeck_coefficient_by_axis_microvolt_per_K": {"a": {"300 K": [-506, -310, -134, -38], "600 K": [-600, -402, -213, -76], "900 K": [-659, -461, -268, -115]}, "b": {"300 K": [-498, -302, -126, -30], "600 K": [-586, -388, -198, -57], "900 K": [-636, -438, -244, -80]}, "c": {"300 K": [-502, -306, -130, -34], "600 K": [-593, -396, -206, -66], "900 K": [-647, -450, -256, -95]}}, "conductivity_over_relaxation_time_1e18_per_ohm_m_s": {"300 K": [0.026, 0.26, 2.6, 22], "600 K": [0.025, 0.25, 2.5, 21], "900 K": [0.024, 0.24, 2.3, 20]}, "conductivity_over_relaxation_time_by_axis_1e18_per_ohm_m_s": {"a": {"300 K": [0.021, 0.21, 2.1, 21], "600 K": [0.021, 0.21, 2.1, 21], "900 K": [0.021, 0.21, 2.1, 21]}, "b": {"300 K": [0.036, 0.36, 3.4, 25], "600 K": [0.033, 0.33, 3.2, 24], "900 K": [0.03, 0.3, 2.9, 23]}, "c": {"300 K": [0.022, 0.22, 2.2, 19], "600 K": [0.021, 0.21, 2.1, 18], "900 K": [0.02, 0.2, 2.0, 18]}}, "fermi_level_above_the_conduction_band_bottom_eV": {"300 K": [-0.09, -0.02, 0.06, 0.31], "600 K": [-0.23, -0.11, 0.03, 0.3], "900 K": [-0.39, -0.21, -0.02, 0.28]}, "conductivity_mass_in_electron_masses": {"300 K": [1.1, 1.1, 1.1, 1.3], "600 K": [1.1, 1.1, 1.1, 1.3], "900 K": [1.2, 1.2, 1.2, 1.4]}, "seebeck_mass_in_electron_masses": {"300 K": [1.1, 1.1, 1.1, 1.1], "600 K": [1.1, 1.1, 1.1, 1.1], "900 K": [1.1, 1.1, 1.1, 1.1]}, "highest_power_factor_over_relaxation_time_1e10_W_per_m_K2_s": {"300 K": 4.3, "600 K": 12, "900 K": 20}, "doping_at_that_power_factor_per_cm3": {"300 K": 9e+19, "600 K": 3e+20, "900 K": 5e+20}, "seebeck_coefficient_at_that_power_factor_microvolt_per_K": {"300 K": -134, "600 K": -138, "900 K": -141}, "gap_of_these_bands_eV": 4.27}, "structure": {"cell": {"a": 5.076, "b": 8.499, "c": 4.702}, "sites": [["Li", "4a", 0, 0, 0], ["Ta", "4c", 0.0564, 0.25, 0.4431], ["O", "4c", 0.3917, 0.25, 0.6924], ["O", "8d", 0.2022, 0.6023, 0.7068]], "relaxed_in": "r²SCAN", "starting_structure": "a calculated one from the Materials Project"}, "ground_state": {"method": "r²SCAN", "program": "dft", "energy_above_hull_meV_per_atom": 111, "magnetic_order": "none"}, "notes_on_the_results": {"notes": ["The bands are r²SCAN's, corrected by a fit to HSE06's own levels at 38 k-points. Near the edges the fit misses a point that is left out of it by about 2 meV, on average.", "The bands have a gap of 4.27 eV, against a gap of 3.18 eV in r²SCAN with spin–orbit coupling.", "Within 0.3 eV of their bottom, the conduction bands have minima at Γ (one valley).", "The sums count the calculated bands' states within 1.2 eV of the band edges, with BoltzTraP2's limit on the Fermi function's argument (fd._FD_XMAX) set to 60. For the second set, our script finds the mean squared velocity at each energy in bins of 0.005 meV, on up to eight randomly shifted k-meshes.", "BoltzTraP2 interpolated the bands from 324 k-points that symmetry leaves distinct, and misses further points near the edges by about 1 meV. The crystal's lattice planes lie up to 8.5 Å apart, so each k-point near a band edge was put on a line of 12 across the zone, at right angles to those planes. As a check, the sums were repeated with lines of half as many, and with a Fourier series that is smoother from one line to the next, each time with other random shifts. That changes the given tables of Seebeck coefficients and conductivities by 2% or less, with a coefficient's size taken as at least 86 μV/K and at most 500.", "The remaining notes are on the crystal's structure and ground state.", "The crystal lies 111 meV per atom above another structure of this formula, a measured one (COD 2101846) in space group R3c."]}, "run_times": {"this_property": ["r²SCAN+SOC single point with band energies, 6 runs (20 atoms, 48 k-points): from 10 s (bands at 4 k-points) to 64 s (bands at 104 k-points) on 16 vCPUs, summing to 3.0 min.", "Gaussian-process model of a hybrid's correction to the bands, 3 runs: 1 to 2 s each on 4 vCPUs (AMD EPYC), summing to 5 s.", "HSE06+SOC single point with band energies, 2 runs (20 atoms, 18 k-points, light settings): 2.0 min (bands at 18 k-points) and 2.1 min (bands at 12 k-points) on 16 vCPUs (AMD EPYC).", "BoltzTraP2, band interpolation and Boltzmann transport, 3 runs (20 atoms, 14 bands): from 19 s to 22 s (both of those: 324 irreducible k-points) on 4 vCPUs (AMD EPYC), summing to 62 s.", "BoltzTraP2, band interpolation and search for valleys (20 atoms, 14 bands, 122 irreducible k-points): 2 s on 4 vCPUs (AMD EPYC).", "Together these used 2.0 vCPU-hours."]}}